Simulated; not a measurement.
{"formula": "Na3Sc2AlO6", "space_group": "C2/m", "property": "Bader charges", "method": {"name": "r²SCAN, with Bader's analysis of the density", "program": "our DFT code", "known_error": "In our tests on over 100 crystals, our DFT code's and VASP's mean charges of an element differed by 0.01 e in the median, and by about 0.3 e at most, in perchlorates, where our DFT code's match a calculation with all the electrons."}, "notes": ["A Bader charge is not an oxidation state: in a salt it's usually smaller, and in an alloy it also counts how the atoms share the space.", "Our own script averages the atoms' charges, and gives any maximum of the density on a bond between two like atoms of a non-metal or metalloid to those atoms.", "The remaining notes are on the crystal's structure and ground state.", "The gap in r²SCAN is typically 20 to 30% too narrow, by our tests."], "values": {"mean_charges_e": {"Na": 0.86, "Sc": 2.05, "Al": 2.57, "O": -1.54}, "mean_basin_volumes_Å3": {"Na": 7.8, "Sc": 8.2, "Al": 3.4, "O": 14.6}}, "structure": {"cell": {"a": 5.308, "b": 9.201, "c": 5.652, "beta": 108.25}, "sites": [["Na", "2a", 0, 0, 0], ["Na", "4g", 0, 0.3359, 0], ["Sc", "4h", 0, 0.1667, 0.5], ["Al", "2d", 0, 0.5, 0.5], ["O", "4i", 0.2535, 0, 0.6969], ["O", "8j", 0.2229, 0.3434, 0.6997]], "relaxed_in": "r²SCAN", "starting_structure": "a calculated one from the Alexandria database"}, "ground_state": {"method": "r²SCAN", "program": "our DFT code", "energy_above_hull_meV_per_atom": 50, "magnetic_order": "none"}, "run_times": {"this_property": ["Our DFT code, r²SCAN single point with Bader charges (12 atoms, 288 k-points): 10 s on 4 vCPUs (AMD EPYC)."]}}